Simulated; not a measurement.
{"material": "Pnma GeSe(100) on R-3c Al₂O₃(01-12)", "family": "junctions of semiconductors and insulators", "design": {"substrate": "Al2O3", "film": "GeSe", "fit": 1}, "method": "One abrupt interface between two stoichiometric slabs in vacuum, at 0 K, with the film strained to the substrate. Indices are on the axes of each space group's standard setting. Each crystal was relaxed beforehand in r²SCAN+rVV10 in VASP. The learned potential PET-MAD ranked its faces and endings, and with D3 chose the arrangement, and but for magnetic metals and some other magnets set the film's thinning and inner displacements and each slab's far face, which DFT holds as they are. r²SCAN+rVV10 in our DFT code (PAW, 480 eV, dipole correction) relaxed up to 6 Å on each side of the interface, and the same atoms of each slab alone, for up to three pairs of endings. The values are those of the pair with the highest work of separation less the cost of its two cuts, which is the potential's less what the bare slabs gain in DFT. Band edges are those of the unstrained bulk crystals in HSE06, plus any spin–orbit shift from r²SCAN in VASP, lined up by the atoms' potentials in each slab's middle, and followed to the interface along any field there.", "check_against_measurements": {"summary": "The valence offsets were compared with published measurements on 103 pairs, whatever face was measured, and the conduction offsets on 40, many of them derived from measured gaps. They were 0.91 and 0.93 eV off (root mean square). Half of the valence offsets were within 0.38 eV, but 19 missed by over 1 eV, and the worst by 3.9 eV. Sorted afterwards, those with a face that is said to be made neutral by a partly filled plane, or with a warning of a field, did no better than predicting no change, and those with a gap of over 6 eV were about 1.2 eV off. The work and the dipole are unchecked. About a fifth of the library was added after this comparison: most of its magnets, ordered alloys and semimetals, every crystal of over 24 atoms, and those with Pr, Nd or a noble gas.", "properties": {"valence offset": {"bar": "missed, with a mean error in a change of 0.92 eV, against a bar of 0.35 and 1.76 for predicting no change", "least_change_taken_as_resolved": "0.95 eV"}, "conduction offset": {"bar": "missed, with a mean error in a change of 0.70 eV, against a bar of 0.35 and 1.42 for predicting no change", "least_change_taken_as_resolved": "0.95 eV"}}}, "known_limit": "Our DFT code often warns that a k-mesh, which is shifted off Γ, lacks the crystal's symmetry. For 107 bulk crystals with that warning, the HSE06 gaps were within 0.1 eV of VASP's. Its effect on the slabs is untested.", "warnings": ["Nothing tests how far the two crystals would react in time, or whether this interface could be grown. Other faces, endings or oxygen contents can give very different values."], "caution": "Some of these results are doubtful; see the notes after them.", "substrate": {"formula": "Al2O3", "space_group": "R-3c", "lattice_lengths_A": [4.749, 4.749, 12.952], "face": "(01-12)", "cells_in_the_ending": 1, "outer_planes_before_relaxing": "O₂, Al₂ at 0.4 Å, O₂ at 1.1 Å, Al₂ at 1.8 Å", "on_the_relaxed_bare_face": "each element's outermost atom lies at a depth of 0.0 Å for O and 0.4 Å for Al", "hse06_gap_eV": 8.2, "r2scan_rvv10_gap_without_spin_orbit_coupling_eV": 7.18, "spin_orbit_coupling_included": false, "bare_ionisation_energy_eV": 8.27, "bare_electron_affinity_eV": 0.07}, "film": {"formula": "GeSe", "space_group": "Pnma", "lattice_lengths_A": [10.904, 3.785, 4.571], "face": "(100)", "cells_in_the_ending": 1, "outer_planes_before_relaxing": "GeSe, GeSe at 2.6 Å", "on_the_relaxed_bare_face": "each element's outermost atom lies at a depth of 0.0 Å for Ge and 0.2 Å for Se", "note": "The lattice lengths are the unstrained crystal's, and the bare levels the strained film's.", "hse06_gap_eV": 1.33, "r2scan_rvv10_gap_without_spin_orbit_coupling_eV": 1.04, "spin_orbit_coupling_included": true, "bare_ionisation_energy_eV": 5.03, "bare_electron_affinity_eV": 3.7}, "fit": "4 cells of GeSe(100) on 3 of Al₂O₃(01-12), with [001] along [2-1-10], in 72.9 Å² and 230 atoms; the film is strained by +3.9% and +1.3% in the plane and −1.6% along its normal", "values": {"valence_offset_eV": 3.43, "conduction_offset_eV": -3.43, "work_of_separation_J_per_m2": 0.46, "shortest_distance_across_A": 2.72, "interface_dipole_eV": 0.2, "alignment": "straddling (type I), with the lower conduction edge in GeSe and the higher valence edge in GeSe"}, "standard_errors": {}, "definitions": {"valence_offset_eV": "The film's valence edge less the substrate's.", "conduction_offset_eV": "The film's conduction edge less the substrate's.", "work_of_separation_J_per_m2": "The energy to part the interface into two relaxed slabs, with the film still strained.", "shortest_distance_across_A": "The shortest distance between an atom of the substrate and one of the film.", "interface_dipole_eV": "How far joining raises the film's levels against the substrate's, from where a common vacuum level puts them."}, "search": ["the learned potential PET-MAD, with D3's dispersion, relaxed 32 placings, and has a work of separation of 0.46 J/m² for this one", "Al₂O₃ ends, before relaxing and in one cell of its face, in O₂, Al₂ at 0.4 Å, O₂ at 1.1 Å, Al₂ at 1.8 Å", "GeSe ends, before relaxing and in one cell of its face, in GeSe, GeSe at 2.6 Å"], "other_endings": [], "bonding": "shortest distance across 2.72 Å (Ge–O, the film's atom first); contacts within 1.17 times their covalent radii and 0.7 Å of both atoms' shortest: none", "structure": {"cell_A": [[4.749, 0.0, 0.0], [0.0, 15.344, 0.0], [0.0, 0.0, 56.0]], "symbols": "O O Al Al O O Al Al O O O O Al Al O O Al Al O O O O Al Al O O Al Al O O O O Al Al O O Al Al O O O O Al Al O O Al Al O O O O Al Al O O Al Al O O O O Al Al O O Al Al O O O O Al Al O O Al Al O O O O Al Al O O Al Al O O O O Al Al O O Al Al O O O O Al Al O O Al Al O O O O Al Al O O Al Al O O O O Al Al O O Al Al O O O O Al Al O O Al Al O O O O Al Al O O Al Al O O Ge Se Se Ge Ge Se Se Ge Ge Se Se Ge Ge Se Se Ge Ge Se Se Ge Ge Se Se Ge Ge Se Se Ge Ge Se Se Ge Ge Se Se Ge Ge Se Se Ge Ge Se Se Ge Ge Se Se Ge Ge Se Se Ge Ge Se Se Ge Ge Se Se Ge Ge Se Se Ge Ge Se Se Ge Ge Se Se Ge Ge Se Se Ge Ge Se Se Ge", "substrate_atoms": 150, "positions_from_the_learned_potential_A": [[3.14, 1.02, 6.51], [3.98, 3.57, 6.51], [4.61, 0.12, 6.92], [2.51, 2.68, 6.92], [1.44, 4.15, 7.42], [0.93, 1.6, 7.42], [2.36, 0.47, 8.2], [0.02, 3.03, 8.2], [4.01, 4.85, 8.65], [3.11, 2.29, 8.65], [0.74, 3.12, 9.92], [1.64, 0.56, 9.92], [2.38, 2.35, 10.31], [4.75, 4.91, 10.31], [3.83, 1.23, 11.02], [3.29, 3.79, 11.02], [0.0, 2.68, 11.73], [2.37, 0.12, 11.73], [1.65, 1.91, 12.08], [0.73, 4.47, 12.08], [3.1, 0.21, 13.43], [4.02, 2.76, 13.43], [4.75, 4.55, 13.78], [2.37, 2.0, 13.78], [1.45, 3.44, 14.49], [0.92, 0.88, 14.49], [2.37, 4.88, 15.2], [0.0, 2.32, 15.2], [4.02, 4.11, 15.55], [3.1, 1.56, 15.55], [0.73, 2.41, 16.9], [1.65, 4.97, 16.9], [2.37, 1.64, 17.25], [4.75, 4.2, 17.25], [3.83, 0.53, 17.94], [3.3, 3.09, 17.94], [4.75, 1.97, 18.66], [2.38, 4.53, 18.66], [1.64, 1.21, 19.04], [0.73, 3.76, 19.05], [3.11, 4.58, 20.33], [4.02, 2.02, 20.32], [0.01, 3.84, 20.77], [2.36, 1.28, 20.77], [1.44, 2.72, 21.54], [0.92, 0.16, 21.53], [2.49, 4.19, 22.05], [4.63, 1.62, 22.06], [3.97, 3.29, 22.46], [3.13, 0.75, 22.44], [3.14, 6.13, 6.51], [3.98, 8.69, 6.51], [4.61, 5.24, 6.92], [2.51, 7.79, 6.92], [1.44, 9.27, 7.42], [0.93, 6.71, 7.42], [2.36, 5.59, 8.2], [0.02, 8.15, 8.2], [4.01, 9.96, 8.65], [3.11, 7.41, 8.65], [0.74, 8.23, 9.92], [1.64, 5.68, 9.92], [2.38, 7.46, 10.31], [4.75, 10.02, 10.31], [3.83, 6.35, 11.02], [3.29, 8.91, 11.02], [0.0, 7.79, 11.73], [2.37, 5.23, 11.73], [1.65, 7.02, 12.08], [0.73, 9.58, 12.08], [3.1, 5.32, 13.43], [4.02, 7.88, 13.43], [4.75, 9.67, 13.78], [2.37, 7.11, 13.78], [1.45, 8.55, 14.49], [0.92, 6.0, 14.49], [2.37, 10.0, 15.2], [0.0, 7.44, 15.2], [4.02, 9.23, 15.55], [3.1, 6.67, 15.55], [0.73, 7.53, 16.9], [1.65, 10.08, 16.9], [2.37, 6.76, 17.25], [4.75, 9.32, 17.25], [3.83, 5.64, 17.94], [3.29, 8.2, 17.94], [0.0, 7.08, 18.66], [2.37, 9.64, 18.66], [1.64, 6.32, 19.05], [0.73, 8.87, 19.05], [3.1, 9.69, 20.32], [4.02, 7.13, 20.32], [4.75, 8.97, 20.77], [2.37, 6.4, 20.77], [1.44, 7.83, 21.55], [0.94, 5.27, 21.55], [2.47, 9.32, 22.07], [4.64, 6.77, 22.06], [3.97, 8.43, 22.43], [3.17, 5.85, 22.46], [3.14, 11.25, 6.51], [3.98, 13.8, 6.51], [4.61, 10.35, 6.92], [2.51, 12.91, 6.92], [1.44, 14.38, 7.42], [0.93, 11.83, 7.42], [2.36, 10.7, 8.2], [0.02, 13.26, 8.2], [4.01, 15.08, 8.65], [3.11, 12.52, 8.65], [0.74, 13.35, 9.92], [1.64, 10.79, 9.92], [2.38, 12.58, 10.31], [4.75, 15.13, 10.31], [3.83, 11.46, 11.02], [3.29, 14.02, 11.02], [0.0, 12.9, 11.73], [2.37, 10.35, 11.73], [1.65, 12.14, 12.08], [0.73, 14.69, 12.08], [3.1, 10.43, 13.43], [4.02, 12.99, 13.43], [4.75, 14.78, 13.78], [2.37, 12.22, 13.78], [1.45, 13.67, 14.49], [0.92, 11.11, 14.49], [2.37, 15.11, 15.2], [0.0, 12.55, 15.2], [4.02, 14.34, 15.55], [3.1, 11.79, 15.55], [0.73, 12.64, 16.9], [1.65, 15.2, 16.9], [2.37, 11.87, 17.25], [4.75, 14.43, 17.25], [3.83, 10.76, 17.94], [3.29, 13.32, 17.94], [0.0, 12.2, 18.66], [2.37, 14.75, 18.66], [1.64, 11.43, 19.04], [0.73, 13.99, 19.04], [3.1, 14.81, 20.32], [4.03, 12.26, 20.32], [0.0, 14.07, 20.76], [2.38, 11.52, 20.76], [1.45, 12.95, 21.54], [0.93, 10.39, 21.54], [2.48, 14.42, 22.07], [4.65, 11.87, 22.1], [3.99, 13.55, 22.44], [3.14, 11.0, 22.43], [0.55, 7.91, 49.49], [2.26, 6.0, 49.24], [4.64, 7.92, 47.05], [2.95, 6.0, 46.8], [1.77, 7.91, 44.08], [0.08, 5.99, 43.77], [2.46, 7.91, 41.61], [4.14, 6.0, 41.31], [0.58, 7.9, 38.71], [2.26, 5.99, 38.4], [4.64, 7.91, 36.25], [2.96, 5.98, 35.94], [1.77, 7.91, 33.34], [0.08, 5.99, 33.04], [2.46, 7.91, 30.88], [4.14, 6.0, 30.57], [0.58, 7.92, 27.9], [2.27, 6.0, 27.76], [4.65, 7.84, 25.43], [2.87, 5.96, 25.28], [0.55, 11.75, 49.49], [2.26, 9.83, 49.24], [4.64, 11.75, 47.05], [2.95, 9.83, 46.8], [1.77, 11.75, 44.08], [0.08, 9.83, 43.77], [2.46, 11.75, 41.61], [4.14, 9.84, 41.31], [0.58, 11.73, 38.71], [2.26, 9.82, 38.4], [4.64, 11.74, 36.25], [2.96, 9.82, 35.94], [1.77, 11.75, 33.34], [0.08, 9.83, 33.04], [2.46, 11.75, 30.88], [4.14, 9.84, 30.57], [0.59, 11.78, 27.67], [2.28, 9.86, 27.53], [4.61, 11.72, 25.17], [2.95, 9.72, 25.11], [0.55, 0.24, 49.49], [2.26, 13.67, 49.24], [4.64, 0.24, 47.05], [2.95, 13.67, 46.8], [1.77, 0.24, 44.08], [0.08, 13.66, 43.77], [2.46, 0.24, 41.61], [4.14, 13.67, 41.31], [0.58, 0.23, 38.71], [2.26, 13.66, 38.4], [4.64, 0.23, 36.25], [2.96, 13.65, 35.94], [1.77, 0.24, 33.34], [0.08, 13.66, 33.04], [2.46, 0.24, 30.88], [4.14, 13.67, 30.57], [0.58, 0.24, 27.74], [2.3, 13.67, 27.45], [4.65, 0.32, 25.26], [2.96, 13.72, 25.0], [0.55, 4.08, 49.49], [2.26, 2.16, 49.24], [4.64, 4.08, 47.05], [2.95, 2.16, 46.8], [1.77, 4.08, 44.08], [0.08, 2.15, 43.77], [2.46, 4.08, 41.61], [4.14, 2.16, 41.31], [0.58, 4.06, 38.71], [2.26, 2.15, 38.4], [4.64, 4.07, 36.25], [2.96, 2.14, 35.94], [1.77, 4.08, 33.34], [0.08, 2.15, 33.04], [2.46, 4.08, 30.88], [4.14, 2.16, 30.57], [0.57, 4.07, 27.93], [2.27, 2.14, 27.63], [4.67, 4.11, 25.47], [2.91, 2.25, 25.18]], "relaxed_positions_A": [[3.14, 1.02, 6.51], [3.98, 3.57, 6.51], [4.61, 0.12, 6.92], [2.51, 2.68, 6.92], [1.44, 4.15, 7.42], [0.93, 1.6, 7.42], [2.36, 0.47, 8.2], [0.02, 3.03, 8.2], [4.01, 4.85, 8.65], [3.11, 2.29, 8.65], [0.74, 3.12, 9.92], [1.64, 0.56, 9.92], [2.38, 2.35, 10.31], [4.75, 4.91, 10.31], [3.83, 1.23, 11.02], [3.29, 3.79, 11.02], [0.0, 2.68, 11.73], [2.37, 0.12, 11.73], [1.65, 1.91, 12.08], [0.73, 4.47, 12.08], [3.1, 0.21, 13.43], [4.02, 2.76, 13.43], [4.75, 4.55, 13.78], [2.37, 2.0, 13.78], [1.45, 3.44, 14.49], [0.92, 0.88, 14.49], [2.37, 4.88, 15.2], [0.0, 2.32, 15.2], [4.02, 4.11, 15.55], [3.1, 1.56, 15.55], [0.73, 2.41, 16.9], [1.65, 4.97, 16.9], [2.37, 1.64, 17.25], [4.75, 4.2, 17.25], [3.83, 0.53, 17.95], [3.3, 3.09, 17.95], [4.75, 1.97, 18.66], [2.38, 4.53, 18.66], [1.64, 1.2, 19.05], [0.73, 3.76, 19.05], [3.11, 4.58, 20.33], [4.02, 2.02, 20.33], [0.01, 3.83, 20.77], [2.36, 1.27, 20.77], [1.44, 2.71, 21.54], [0.92, 0.16, 21.53], [2.49, 4.19, 22.06], [4.63, 1.62, 22.06], [3.97, 3.29, 22.46], [3.13, 0.75, 22.45], [3.14, 6.13, 6.51], [3.98, 8.69, 6.51], [4.61, 5.24, 6.92], [2.51, 7.79, 6.92], [1.44, 9.27, 7.42], [0.93, 6.71, 7.42], [2.36, 5.59, 8.2], [0.02, 8.15, 8.2], [4.01, 9.96, 8.65], [3.11, 7.41, 8.65], [0.74, 8.23, 9.92], [1.64, 5.68, 9.92], [2.38, 7.46, 10.31], [4.75, 10.02, 10.31], [3.83, 6.35, 11.02], [3.29, 8.91, 11.02], [0.0, 7.79, 11.73], [2.37, 5.23, 11.73], [1.65, 7.02, 12.08], [0.73, 9.58, 12.08], [3.1, 5.32, 13.43], [4.02, 7.88, 13.43], [4.75, 9.67, 13.78], [2.37, 7.11, 13.78], [1.45, 8.55, 14.49], [0.92, 6.0, 14.49], [2.37, 10.0, 15.2], [0.0, 7.44, 15.2], [4.02, 9.23, 15.55], [3.1, 6.67, 15.55], [0.73, 7.53, 16.9], [1.65, 10.08, 16.9], [2.37, 6.76, 17.25], [4.75, 9.32, 17.25], [3.83, 5.64, 17.95], [3.29, 8.2, 17.95], [0.0, 7.08, 18.66], [2.37, 9.64, 18.66], [1.64, 6.31, 19.05], [0.73, 8.87, 19.05], [3.1, 9.69, 20.33], [4.02, 7.13, 20.33], [4.75, 8.97, 20.77], [2.37, 6.4, 20.77], [1.44, 7.83, 21.55], [0.94, 5.27, 21.55], [2.47, 9.32, 22.08], [4.64, 6.77, 22.06], [3.97, 8.43, 22.44], [3.17, 5.86, 22.47], [3.14, 11.25, 6.51], [3.98, 13.8, 6.51], [4.61, 10.35, 6.92], [2.51, 12.91, 6.92], [1.44, 14.38, 7.42], [0.93, 11.83, 7.42], [2.36, 10.7, 8.2], [0.02, 13.26, 8.2], [4.01, 15.08, 8.65], [3.11, 12.52, 8.65], [0.74, 13.35, 9.92], [1.64, 10.79, 9.92], [2.38, 12.58, 10.31], [4.75, 15.13, 10.31], [3.83, 11.46, 11.02], [3.29, 14.02, 11.02], [0.0, 12.9, 11.73], [2.37, 10.35, 11.73], [1.65, 12.14, 12.08], [0.73, 14.69, 12.08], [3.1, 10.43, 13.43], [4.02, 12.99, 13.43], [4.75, 14.78, 13.78], [2.37, 12.22, 13.78], [1.45, 13.67, 14.49], [0.92, 11.11, 14.49], [2.37, 15.11, 15.2], [0.0, 12.55, 15.2], [4.02, 14.34, 15.55], [3.1, 11.79, 15.55], [0.73, 12.64, 16.9], [1.65, 15.2, 16.9], [2.37, 11.87, 17.25], [4.75, 14.43, 17.25], [3.83, 10.76, 17.95], [3.3, 13.31, 17.95], [0.0, 12.2, 18.66], [2.37, 14.75, 18.66], [1.64, 11.43, 19.05], [0.73, 13.99, 19.05], [3.1, 14.81, 20.33], [4.03, 12.26, 20.33], [0.0, 14.06, 20.76], [2.37, 11.52, 20.77], [1.45, 12.95, 21.54], [0.93, 10.39, 21.54], [2.47, 14.42, 22.08], [4.65, 11.87, 22.11], [3.99, 13.55, 22.45], [3.14, 11.0, 22.44], [0.56, 7.92, 49.44], [2.26, 6.0, 49.18], [4.65, 7.92, 46.99], [2.95, 6.01, 46.74], [1.77, 7.92, 44.02], [0.09, 6.0, 43.72], [2.46, 7.92, 41.56], [4.14, 6.01, 41.25], [0.59, 7.91, 38.65], [2.27, 6.0, 38.35], [4.64, 7.91, 36.19], [2.96, 5.99, 35.88], [1.77, 7.92, 33.29], [0.09, 6.0, 32.98], [2.46, 7.92, 30.82], [4.14, 6.01, 30.52], [0.59, 7.92, 27.89], [2.28, 6.0, 27.75], [4.66, 7.84, 25.42], [2.88, 5.97, 25.26], [0.56, 11.76, 49.44], [2.26, 9.84, 49.18], [4.65, 11.76, 46.99], [2.95, 9.84, 46.74], [1.77, 11.76, 44.02], [0.09, 9.83, 43.72], [2.46, 11.75, 41.56], [4.14, 9.84, 41.25], [0.59, 11.74, 38.65], [2.27, 9.83, 38.35], [4.64, 11.75, 36.19], [2.96, 9.82, 35.88], [1.77, 11.76, 33.29], [0.09, 9.83, 32.98], [2.46, 11.75, 30.82], [4.14, 9.84, 30.52], [0.59, 11.77, 27.65], [2.29, 9.86, 27.52], [4.6, 11.72, 25.15], [2.96, 9.71, 25.08], [0.56, 0.25, 49.44], [2.26, 13.68, 49.18], [4.65, 0.25, 46.99], [2.95, 13.68, 46.74], [1.77, 0.25, 44.02], [0.09, 13.67, 43.72], [2.46, 0.25, 41.56], [4.14, 13.68, 41.25], [0.59, 0.23, 38.65], [2.27, 13.67, 38.35], [4.64, 0.24, 36.19], [2.96, 13.66, 35.88], [1.77, 0.25, 33.29], [0.09, 13.67, 32.98], [2.46, 0.25, 30.82], [4.14, 13.68, 30.52], [0.58, 0.24, 27.74], [2.3, 13.67, 27.44], [4.65, 0.32, 25.26], [2.98, 13.73, 24.97], [0.56, 4.09, 49.44], [2.26, 2.17, 49.18], [4.65, 4.09, 46.99], [2.95, 2.17, 46.74], [1.77, 4.09, 44.02], [0.09, 2.16, 43.72], [2.46, 4.08, 41.56], [4.14, 2.17, 41.25], [0.59, 4.07, 38.65], [2.27, 2.16, 38.35], [4.64, 4.08, 36.19], [2.96, 2.15, 35.88], [1.77, 4.09, 33.29], [0.09, 2.16, 32.98], [2.46, 4.08, 30.82], [4.14, 2.17, 30.52], [0.57, 4.07, 27.93], [2.28, 2.14, 27.63], [4.66, 4.12, 25.46], [2.92, 2.25, 25.15]], "largest_force_eV_per_A": 0.046}, "notes_on_the_results": {"warnings": ["The calculated cell of GeSe differs in shape from its measured one by over 5%, so the fit and the strains may not be the real crystal's."]}, "run_times": ["structure search with the learned potential PET-MAD and D3 (230 atoms): 678 s on 16 vCPUs (AMD EPYC).", "r²SCAN+rVV10 potentials and edges of a bulk crystal in our DFT code, 2 runs (8 to 10 atoms): 7 to 8 s each on 16 vCPUs (AMD EPYC).", "HSE06 band edges of a bulk crystal in our DFT code, 2 runs (8 to 10 atoms): 10 to 20 s each on 16 vCPUs (AMD EPYC, Intel Xeon).", "r²SCAN+rVV10 relaxation of a slab in our DFT code, 3 runs (80 to 230 atoms): 91 to 857 s each on 16 vCPUs (AMD EPYC).", "r²SCAN+rVV10 single point of a slab in our DFT code, 3 runs (80 to 230 atoms): 57 to 420 s each on 16 vCPUs (AMD EPYC)."]}